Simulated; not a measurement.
{"formula": "CH3LiO3", "space_group": "Pna2_1", "property": "band gap", "method": {"name": "HSE06, without phonons or spin–orbit coupling, but for the values that name the coupling", "program": "dft"}, "notes": ["Coordinates of k are in the reciprocal axes of the conventional cell."], "structure": {"cell": {"a": 9.917, "b": 6.206, "c": 4.759}, "sites": [["Li", "4a", 0.0515, 0.114, 0], ["H", "4a", 0.0196, 0.5197, 0.3843], ["H", "4a", 0.1275, 0.6038, 0.6046], ["H", "4a", 0.2087, 0.6482, 0.1068], ["C", "4a", 0.2008, 0.1083, 0.4821], ["O", "4a", 0.0301, 0.6055, 0.5561], ["O", "4a", 0.0917, 0.0815, 0.6115], ["O", "4a", 0.2142, 0.0943, 0.2199]], "relaxed_in": "r²SCAN+rVV10", "starting_structure": "a calculated one from the Materials Project"}, "values": {"band_gap_eV": 7.22, "gap_type": "indirect", "valence_top_at": "zone-boundary point k = (0.5, 0, 0)", "conduction_bottom_at": "Γ", "least_direct_gap_eV": 7.25, "least_direct_gap_at": "Γ", "band_gap_with_spin_orbit_eV": 7.21}, "ground_state": {"method": "r²SCAN+rVV10", "program": "dft", "energy_above_hull_meV_per_atom": 68, "band_gap_eV": 5.85, "magnetic_order": "none"}, "notes_on_the_results": {"notes": ["The gap with spin–orbit coupling is HSE06's, less the 0.01 eV that the coupling takes from the gap in r²SCAN on this structure."], "on_the_method": {"known_error": "In our tests on 19 crystals other than halides to which it gave over 6 eV, HSE06 missed the measured gap, mostly an edge of absorption, by 0.65 eV on average, and was usually too narrow."}}, "run_times": {"this_property": ["HSE06 single point with band energies (32 atoms, 16 k-points, bands at 5 k-points): 24 s on 16 vCPUs (AMD EPYC).", "r²SCAN single point (32 atoms, 36 k-points): 16 s on 4 vCPUs (AMD EPYC).", "r²SCAN single point (32 atoms, 120 k-points): 12 s on 16 vCPUs (AMD EPYC).", "r²SCAN single point with band energies (32 atoms, 36 k-points, bands at 72 k-points): 14 s on 16 vCPUs (AMD EPYC).", "r²SCAN single point with band energies, 2 runs (32 atoms, 36 k-points): 19 s (bands at 15 k-points) and 19 s (bands at 7 k-points) on 4 vCPUs (AMD EPYC).", "r²SCAN+SOC single point with band energies (32 atoms, 36 k-points, with a search for the band edges over many further k-points): 52 s on 16 vCPUs (AMD EPYC).", "Together these used 31 vCPU-minutes.", "Of these, the runs added for a study of the band edges with spin–orbit coupling (methods run: r²SCAN, r²SCAN+SOC) used 24 vCPU-minutes.", "A calculation may also rest on runs that weren't added for it."]}}